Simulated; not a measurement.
{"formula": "TaVW", "space_group": "Imma", "property": "surface energy and work function", "of": {"face": "(0 0 1)", "terminations": ["Ta, with 2 W at 0.91 Å beneath it as cut", "2 V, with Ta at 0.91 Å beneath it as cut"]}, "method": {"name": "r²SCAN on a slab", "program": "dft", "known_error": "In our r²SCAN tests, work functions were 0.2 eV too low on average and up to 0.7 (37 faces of 16 crystals), and five elements' mean surface energies within 21% of measurement; compounds' are untested."}, "notes": ["The surface stress is rough: in our test on one face of a metal, it went from 0.8 to 1.9 N/m with the mesh and the thickness.", "The cut breaks 22.6 Ta–V (3.01 to 3.04 Å), 15.1 Ta–W (3.02 Å), 15.1 V–W (2.57 Å) and 7.5 Ta–Ta (3.13 Å) bonds per nm², for the two new faces together.", "The slab's two sides differ, so its energy and stress are their means, and any pair of numbers is in the order of the terminations.", "The slab is bare and stoichiometric. A learned potential (PET-OMat) chose its cut and starting positions, from which r²SCAN relaxed it, with its middle held. A reconstruction may have been missed, and no other thickness was tried.", "The values leave out spin–orbit coupling."], "structure": {"cell": {"a": 5.106, "b": 5.2, "c": 7.267}, "sites": [["Ta", "4e", 0, 0.25, 0.6249], ["V", "4c", 0.25, 0.25, 0.25], ["W", "4a", 0, 0, 0]], "relaxed_in": "r²SCAN", "starting_structure": "a calculated one, made by putting other elements into a structure from the Materials Project or the Crystallography Open Database and relaxing it with the learned potential PET-OMat", "slab": {"atoms": 24, "thickness_A": 14.5, "surface_cell": {"a": 5.11, "b": 5.2, "gamma": 90.0}}}, "values": {"mean_surface_energy_J_per_m2": 3.32, "work_function_eV": [4.26, 3.53], "mean_tensile_surface_stress_averaged_over_directions_N_per_m": 3.5, "outer_atoms_move_out_from_slab_middle_A": [{"Ta": -0.35}, {"V": -0.07}]}, "ground_state": {"method": "r²SCAN", "program": "dft", "energy_above_hull_meV_per_atom": 12, "magnetic_order": "none"}, "notes_on_the_results": {"notes": ["Relaxing forms new V–V bonds of 1.83 Å.", "Another cut of this face gives 3.27 J/m²."]}, "run_times": {"this_property": ["The learned potential PET-OMat, first guess at the structure, which DFT may not use (6 atoms): 7 s on 4 vCPUs (Intel Xeon).", "The learned potential PET-OMat, screening and relaxations of candidate slabs, 4 runs (at most 112 atoms): from 42 s (1 face) to 2.4 min (12 faces) on 16 vCPUs, summing to 4.5 min.", "r²SCAN relaxation in a fixed cell, 2 runs (24 atoms, cell with vacuum, 6 steps): 2.1 min (49 k-points) and 4.0 min (56 k-points) on 4 vCPUs (Intel Xeon).", "r²SCAN relaxation in a fixed cell (48 atoms, 32 k-points, cell with vacuum, 7 steps): 2.8 min on 16 vCPUs (Intel Xeon).", "r²SCAN single point, 7 runs: from 52 s (6 atoms, 1,936 k-points) to 3.6 min (48 atoms, 66 k-points, cell with vacuum) on 4 vCPUs, summing to 12 min.", "r²SCAN relaxation in a fixed cell, 2 runs (cell with vacuum): 43 s (24 atoms, 64 k-points, 5 steps) and 4.0 min (48 atoms, 35 k-points, 7 steps) on 16 vCPUs (AMD EPYC).", "r²SCAN single point, 3 runs: from 46 s (12 atoms, 1,232 k-points) to 2.5 min (48 atoms, 77 k-points, cell with vacuum) on 16 vCPUs (AMD EPYC), summing to 4.1 min.", "Together these used 5.5 vCPU-hours.", "These runs were for 5 cuts of its faces together."]}}